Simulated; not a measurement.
{"material": "amorphous La₂Sr₂O₅ on 4H-SiC", "family": "amorphous insulators on GaN and silicon carbide", "design": {"channel": "4H-SiC", "host": "La", "guest": "Sr", "share": 0.5, "nitrogen": 0}, "what": "one periodic stack of amorphous La₂Sr₂O₅ and 4H-SiC(0001), with two interfaces", "formula": "La20Sr20C120H24O62Si120", "method": "Quenched from the melt with the learned potential PET-MAD, and partly relaxed in r²SCAN with the channel's inner planes held. The barriers use this stack's line-up, HSE06 edges for the channel, and dielectric-dependent PBE0 edges for the vibrating glass. The channel is two mirrored halves, whose backs are capped with hydrogen and face each other across a gap.", "check_against_measurements": {"summary": "Barriers for holes were compared with 18 photoemission values from three groups, mostly of simple oxides on GaN. A change of insulator within one group's values was 0.63 eV off, against 1.03 eV for predicting no change, but among the metal oxides alone it was hardly better than predicting no change. Barriers for electrons failed the same check (1.6 eV off, no better than no change), and oxynitrides, the interface's own dipole and the other properties are unchecked.", "properties": {"barrier for holes": {"bar": "missed, with an error in a change of 0.63 eV, where 0.5 was allowed and predicting no change gives 1.03", "least_change_taken_as_resolved": "0.65 eV"}}, "failed": {"barrier for electrons": "an error in a change of 1.63 eV, against a bar of 0.50 and 1.60 for predicting no change"}}, "known_limit": "Against 12 measured cases on GaN and SiC, ten of this method's conduction edges were within about 0.8 eV, as often high as low. MgO's was about 3 eV too low, and that of an oxide of Al and Ti 1.5 eV too high. So a change in the barrier for electrons between insulators was no better than predicting none.", "caveats": ["By our own rule, a cell is partly crystallised if its cations' strongest Bragg peak is over half a perfect crystal's. Glassy ones have 0.15 to 0.4 of it, and some lie between.", "The hybrid's gaps of these glasses can miss those of real films by about 2 eV either way. Silica's is 9.9 eV against a measured 8.9 (Afanas'ev and Stesmans, 2000), and MgO's barriers on GaN are 2.3 eV for holes and 0.1 for electrons, against a measured 1.2 and 2.8 (Supardan and colleagues, 2019)."], "quench_ps": 13.8, "partly_crystallised": false, "strongest_bragg_peak_of_the_cations": 0.3, "barriers_ev": {"electrons": -0.832, "holes": 2.238}, "r2scan_gap_at_one_k_point_ev": 1.431, "largest_force_left_ev_angstrom": 0.043, "structure_from_learned_potential": {"lattice_angstrom": [[9.228, 5.328, 0.0], [-9.228, 5.328, 0.0], [0.0, 0.0, 48.934]], "sites_fractional": [["Si", 0.0038, 0.5004, 0.5616], ["Si", 0.1598, 0.8253, 0.5619], ["Si", 0.993, 0.9913, 0.5604], ["Si", 0.1703, 0.3388, 0.5614], ["Si", 0.341, 0.677, 0.5611], ["Si", 0.3267, 0.1656, 0.5622], ["Si", 0.5018, 0.505, 0.5617], ["Si", 0.6675, 0.8411, 0.5597], ["Si", 0.4996, 0.0053, 0.5615], ["Si", 0.6619, 0.3346, 0.5611], ["Si", 0.8349, 0.667, 0.5506], ["Si", 0.8367, 0.168, 0.561], ["C", 0.1678, 0.6659, 0.5478], ["C", 0.3288, 0.9986, 0.5489], ["C", 0.1616, 0.165, 0.5485], ["C", 0.3373, 0.5057, 0.5481], ["C", 0.5031, 0.8409, 0.5468], ["C", 0.4962, 0.3342, 0.5483], ["C", 0.668, 0.6706, 0.5472], ["C", 0.8339, 0.0019, 0.5468], ["C", 0.6681, 0.1705, 0.5483], ["C", 0.8337, 0.4981, 0.5476], ["C", 0.0016, 0.8329, 0.5456], ["C", 0.0017, 0.335, 0.5477], ["Si", 0.1674, 0.6664, 0.5092], ["Si", 0.3326, 0.9996, 0.5096], ["Si", 0.1657, 0.1666, 0.5094], ["Si", 0.3336, 0.5006, 0.5093], ["Si", 0.5003, 0.8352, 0.5087], ["Si", 0.4982, 0.3326, 0.5093], ["Si", 0.6657, 0.6673, 0.5078], ["Si", 0.8335, 0.0012, 0.5086], ["Si", 0.6665, 0.1669, 0.5093], ["Si", 0.8336, 0.4984, 0.508], ["Si", 0.0017, 0.8345, 0.5074], ["Si", 0.0008, 0.3337, 0.5091], ["C", 0.1667, 0.5, 0.4958], ["C", 0.3333, 0.8333, 0.4958], ["C", 0.1667, 1.0, 0.4958], ["C", 0.3333, 0.3333, 0.4958], ["C", 0.5, 0.6667, 0.4958], ["C", 0.5, 0.1667, 0.4958], ["C", 0.6667, 0.5, 0.4958], ["C", 0.8333, 0.8333, 0.4958], ["C", 0.6667, 1.0, 0.4958], ["C", 0.8333, 0.3333, 0.4958], ["C", 0.0, 0.6667, 0.4958], ["C", 0.0, 0.1667, 0.4958], ["Si", 0.1667, 0.5, 0.4571], ["Si", 0.3333, 0.8333, 0.4571], ["Si", 0.1667, 1.0, 0.4571], ["Si", 0.3333, 0.3333, 0.4571], ["Si", 0.5, 0.6667, 0.4571], ["Si", 0.5, 0.1667, 0.4571], ["Si", 0.6667, 0.5, 0.4571], ["Si", 0.8333, 0.8333, 0.4571], ["Si", 0.6667, 1.0, 0.4571], ["Si", 0.8333, 0.3333, 0.4571], ["Si", 0.0, 0.6667, 0.4571], ["Si", 0.0, 0.1667, 0.4571], ["C", 0.1667, 0.6667, 0.4442], ["C", 0.3333, 0.0, 0.4442], ["C", 0.1667, 0.1667, 0.4442], ["C", 0.3333, 0.5, 0.4442], ["C", 0.5, 0.8333, 0.4442], ["C", 0.5, 0.3333, 0.4442], ["C", 0.6667, 0.6667, 0.4442], ["C", 0.8333, 0.0, 0.4442], ["C", 0.6667, 0.1667, 0.4442], ["C", 0.8333, 0.5, 0.4442], ["C", 0.0, 0.8333, 0.4442], ["C", 0.0, 0.3333, 0.4442], ["Si", 0.1667, 0.6667, 0.4057], ["Si", 0.3333, 0.0, 0.4057], ["Si", 0.1667, 0.1667, 0.4057], ["Si", 0.3333, 0.5, 0.4057], ["Si", 0.5, 0.8333, 0.4057], ["Si", 0.5, 0.3333, 0.4057], ["Si", 0.6667, 0.6667, 0.4057], ["Si", 0.8333, 0.0, 0.4057], ["Si", 0.6667, 0.1667, 0.4057], ["Si", 0.8333, 0.5, 0.4057], ["Si", 0.0, 0.8333, 0.4057], ["Si", 0.0, 0.3333, 0.4057], ["C", 1.0, 0.5, 0.3929], ["C", 0.1667, 0.8333, 0.3929], ["C", 0.0, 0.0, 0.3929], ["C", 0.1667, 0.3333, 0.3929], ["C", 0.3333, 0.6667, 0.3929], ["C", 0.3333, 0.1667, 0.3929], ["C", 0.5, 0.5, 0.3929], ["C", 0.6667, 0.8333, 0.3929], ["C", 0.5, 1.0, 0.3929], ["C", 0.6667, 0.3333, 0.3929], ["C", 0.8333, 0.6667, 0.3929], ["C", 0.8333, 0.1667, 0.3929], ["Si", 1.0, 0.5, 0.3542], ["Si", 0.1667, 0.8333, 0.3542], ["Si", 0.0, 0.0, 0.3542], ["Si", 0.1667, 0.3333, 0.3542], ["Si", 0.3333, 0.6667, 0.3542], ["Si", 0.3333, 0.1667, 0.3542], ["Si", 0.5, 0.5, 0.3542], ["Si", 0.6667, 0.8333, 0.3542], ["Si", 0.5, 1.0, 0.3542], ["Si", 0.6667, 0.3333, 0.3542], ["Si", 0.8333, 0.6667, 0.3542], ["Si", 0.8333, 0.1667, 0.3542], ["C", 0.1667, 0.6667, 0.3413], ["C", 0.3333, 0.0, 0.3413], ["C", 0.1667, 0.1667, 0.3413], ["C", 0.3333, 0.5, 0.3413], ["C", 0.5, 0.8333, 0.3413], ["C", 0.5, 0.3333, 0.3413], ["C", 0.6667, 0.6667, 0.3413], ["C", 0.8333, 0.0, 0.3413], ["C", 0.6667, 0.1667, 0.3413], ["C", 0.8333, 0.5, 0.3413], ["C", 0.0, 0.8333, 0.3413], ["C", 0.0, 0.3333, 0.3413], ["H", 0.1667, 0.6667, 0.3195], ["H", 0.3333, 0.0, 0.3195], ["H", 0.1667, 0.1667, 0.3195], ["H", 0.3333, 0.5, 0.3195], ["H", 0.5, 0.8333, 0.3195], ["H", 0.5, 0.3333, 0.3195], ["H", 0.6667, 0.6667, 0.3195], ["H", 0.8333, 0.0, 0.3195], ["H", 0.6667, 0.1667, 0.3195], ["H", 0.8333, 0.5, 0.3195], ["H", 0.0, 0.8333, 0.3195], ["H", 0.0, 0.3333, 0.3195], ["Si", 0.0042, 0.5048, 0.0002], ["Si", 0.1636, 0.8356, 0.9991], ["Si", 0.0031, 0.0076, 0.998], ["Si", 0.175, 0.3351, 0.9985], ["Si", 0.3355, 0.6683, 0.9991], ["Si", 0.3357, 0.1666, 0.9988], ["Si", 0.5029, 0.4997, 0.0062], ["Si", 0.6649, 0.8283, 0.9996], ["Si", 0.4992, 0.9993, 0.9992], ["Si", 0.6721, 0.3375, 0.0002], ["Si", 0.8329, 0.6681, 0.9994], ["Si", 0.8336, 0.1681, 0.9989], ["C", 0.1703, 0.6707, 0.0126], ["C", 0.3332, 0.0001, 0.0124], ["C", 0.1709, 0.1694, 0.0124], ["C", 0.3347, 0.502, 0.0133], ["C", 0.5009, 0.8335, 0.0126], ["C", 0.502, 0.3315, 0.0135], ["C", 0.6692, 0.6675, 0.0144], ["C", 0.8324, 0.9998, 0.0117], ["C", 0.667, 0.1674, 0.0125], ["C", 0.8368, 0.5035, 0.0132], ["C", 0.9986, 0.8368, 0.0121], ["C", 0.0047, 0.3347, 0.0117], ["Si", 0.1676, 0.6679, 0.0511], ["Si", 0.3329, 0.9998, 0.051], ["Si", 0.167, 0.1667, 0.0509], ["Si", 0.333, 0.5003, 0.0519], ["Si", 0.5, 0.8337, 0.0511], ["Si", 0.5001, 0.3324, 0.052], ["Si", 0.6676, 0.6673, 0.0524], ["Si", 0.8332, 0.0, 0.0507], ["Si", 0.6668, 0.1665, 0.0511], ["Si", 0.8343, 0.5008, 0.0514], ["Si", 0.9998, 0.8342, 0.0508], ["Si", 0.0008, 0.3331, 0.0507], ["C", 0.1667, 0.5, 0.0642], ["C", 0.3333, 0.8333, 0.0642], ["C", 0.1667, 1.0, 0.0642], ["C", 0.3333, 0.3333, 0.0642], ["C", 0.5, 0.6667, 0.0642], ["C", 0.5, 0.1667, 0.0642], ["C", 0.6667, 0.5, 0.0642], ["C", 0.8333, 0.8333, 0.0642], ["C", 0.6667, 1.0, 0.0642], ["C", 0.8333, 0.3333, 0.0642], ["C", 0.0, 0.6667, 0.0642], ["C", 0.0, 0.1667, 0.0642], ["Si", 0.1667, 0.5, 0.1029], ["Si", 0.3333, 0.8333, 0.1029], ["Si", 0.1667, 1.0, 0.1029], ["Si", 0.3333, 0.3333, 0.1029], ["Si", 0.5, 0.6667, 0.1029], ["Si", 0.5, 0.1667, 0.1029], ["Si", 0.6667, 0.5, 0.1029], ["Si", 0.8333, 0.8333, 0.1029], ["Si", 0.6667, 1.0, 0.1029], ["Si", 0.8333, 0.3333, 0.1029], ["Si", 0.0, 0.6667, 0.1029], ["Si", 0.0, 0.1667, 0.1029], ["C", 0.1667, 0.6667, 0.1158], ["C", 0.3333, 0.0, 0.1158], ["C", 0.1667, 0.1667, 0.1158], ["C", 0.3333, 0.5, 0.1158], ["C", 0.5, 0.8333, 0.1158], ["C", 0.5, 0.3333, 0.1158], ["C", 0.6667, 0.6667, 0.1158], ["C", 0.8333, 0.0, 0.1158], ["C", 0.6667, 0.1667, 0.1158], ["C", 0.8333, 0.5, 0.1158], ["C", 0.0, 0.8333, 0.1158], ["C", 0.0, 0.3333, 0.1158], ["Si", 0.1667, 0.6667, 0.1544], ["Si", 0.3333, 0.0, 0.1544], ["Si", 0.1667, 0.1667, 0.1544], ["Si", 0.3333, 0.5, 0.1544], ["Si", 0.5, 0.8333, 0.1544], ["Si", 0.5, 0.3333, 0.1544], ["Si", 0.6667, 0.6667, 0.1544], ["Si", 0.8333, 0.0, 0.1544], ["Si", 0.6667, 0.1667, 0.1544], ["Si", 0.8333, 0.5, 0.1544], ["Si", 0.0, 0.8333, 0.1544], ["Si", 0.0, 0.3333, 0.1544], ["C", 1.0, 0.5, 0.1671], ["C", 0.1667, 0.8333, 0.1671], ["C", 0.0, 0.0, 0.1671], ["C", 0.1667, 0.3333, 0.1671], ["C", 0.3333, 0.6667, 0.1671], ["C", 0.3333, 0.1667, 0.1671], ["C", 0.5, 0.5, 0.1671], ["C", 0.6667, 0.8333, 0.1671], ["C", 0.5, 1.0, 0.1671], ["C", 0.6667, 0.3333, 0.1671], ["C", 0.8333, 0.6667, 0.1671], ["C", 0.8333, 0.1667, 0.1671], ["Si", 1.0, 0.5, 0.2058], ["Si", 0.1667, 0.8333, 0.2058], ["Si", 0.0, 0.0, 0.2058], ["Si", 0.1667, 0.3333, 0.2058], ["Si", 0.3333, 0.6667, 0.2058], ["Si", 0.3333, 0.1667, 0.2058], ["Si", 0.5, 0.5, 0.2058], ["Si", 0.6667, 0.8333, 0.2058], ["Si", 0.5, 1.0, 0.2058], ["Si", 0.6667, 0.3333, 0.2058], ["Si", 0.8333, 0.6667, 0.2058], ["Si", 0.8333, 0.1667, 0.2058], ["C", 0.1667, 0.6667, 0.2187], ["C", 0.3333, 0.0, 0.2187], ["C", 0.1667, 0.1667, 0.2187], ["C", 0.3333, 0.5, 0.2187], ["C", 0.5, 0.8333, 0.2187], ["C", 0.5, 0.3333, 0.2187], ["C", 0.6667, 0.6667, 0.2187], ["C", 0.8333, 0.0, 0.2187], ["C", 0.6667, 0.1667, 0.2187], ["C", 0.8333, 0.5, 0.2187], ["C", 0.0, 0.8333, 0.2187], ["C", 0.0, 0.3333, 0.2187], ["H", 0.1667, 0.6667, 0.2406], ["H", 0.3333, 0.0, 0.2406], ["H", 0.1667, 0.1667, 0.2406], ["H", 0.3333, 0.5, 0.2406], ["H", 0.5, 0.8333, 0.2406], ["H", 0.5, 0.3333, 0.2406], ["H", 0.6667, 0.6667, 0.2406], ["H", 0.8333, 0.0, 0.2406], ["H", 0.6667, 0.1667, 0.2406], ["H", 0.8333, 0.5, 0.2406], ["H", 0.0, 0.8333, 0.2406], ["H", 0.0, 0.3333, 0.2406], ["O", 0.185, 0.9224, 0.9042], ["La", 0.5544, 0.8897, 0.6273], ["O", 0.8599, 0.5228, 0.8345], ["O", 0.1519, 0.8358, 0.966], ["O", 0.5273, 0.5294, 0.5944], ["O", 0.6234, 0.9417, 0.8473], ["La", 0.2775, 0.7952, 0.9333], ["La", 0.1312, 0.4884, 0.6966], ["O", 0.502, 0.0166, 0.595], ["O", 0.4904, 0.981, 0.9068], ["O", 0.5048, 0.3763, 0.7125], ["O", 0.8503, 0.8384, 0.8356], ["O", 0.3193, 0.4366, 0.6665], ["O", 0.477, 0.3665, 0.9165], ["O", 0.7142, 0.1124, 0.6541], ["Sr", 0.4571, 0.697, 0.8222], ["O", 0.8136, 0.9664, 0.73], ["Sr", 0.952, 0.8528, 0.9332], ["O", 0.1028, 0.5869, 0.9089], ["La", 0.532, 0.5863, 0.6874], ["O", 0.2012, 0.3493, 0.965], ["La", 0.87, 0.2177, 0.7461], ["O", 0.842, 0.9702, 0.9029], ["O", 0.9686, 0.9497, 0.5926], ["O", 0.6911, 0.0819, 0.7802], ["O", 0.3265, 0.7982, 0.655], ["Sr", 0.6766, 0.9714, 0.9363], ["La", 0.0536, 0.4904, 0.8171], ["O", 0.8803, 0.3736, 0.7137], ["O", 0.8104, 0.6561, 0.897], ["Sr", 0.8476, 0.521, 0.9343], ["Sr", 0.6874, 0.2576, 0.8129], ["La", 0.5841, 0.869, 0.748], ["O", 0.2563, 0.459, 0.8119], ["O", 0.0185, 0.1449, 0.7769], ["Sr", 0.93, 0.5725, 0.7454], ["O", 0.1127, 0.2845, 0.7224], ["La", 0.2508, 0.2002, 0.6895], ["O", 0.4936, 0.9931, 0.9659], ["O", 0.0104, 0.5142, 0.9672], ["O", 0.0438, 0.4486, 0.7699], ["La", 0.4275, 0.9656, 0.8641], ["Sr", 0.865, 0.1795, 0.8783], ["O", 0.2554, 0.0541, 0.7268], ["Sr", 0.3569, 0.3077, 0.8284], ["La", 0.8155, 0.321, 0.6239], ["O", 0.905, 0.2541, 0.831], ["La", 0.0323, 0.9773, 0.7489], ["O", 0.2466, 0.708, 0.8469], ["O", 0.7193, 0.4869, 0.6535], ["O", 0.6366, 0.7777, 0.7874], ["O", 0.0512, 0.0441, 0.6647], ["Sr", 0.2114, 0.1735, 0.9265], ["O", 0.8443, 0.1647, 0.5944], ["La", 0.0187, 0.3514, 0.9377], ["O", 0.5592, 0.0604, 0.7237], ["Sr", 0.2149, 0.543, 0.6249], ["O", 0.9959, 0.4913, 0.5949], ["Sr", 0.2887, 0.9713, 0.6234], ["Sr", 0.0393, 0.1426, 0.6198], ["O", 0.0129, 0.0315, 0.9653], ["O", 0.9444, 0.7714, 0.7721], ["O", 0.553, 0.548, 0.8428], ["Sr", 0.8229, 0.9993, 0.6804], ["O", 0.3922, 0.1164, 0.668], ["Sr", 0.656, 0.2697, 0.685], ["O", 0.6742, 0.3471, 0.9673], ["La", 0.7025, 0.7785, 0.8758], ["O", 0.0115, 0.4624, 0.6567], ["O", 0.6634, 0.3491, 0.5944], ["O", 0.3518, 0.1766, 0.9659], ["O", 0.6494, 0.7956, 0.9669], ["O", 0.1267, 0.8024, 0.5941], ["Sr", 0.6478, 0.4194, 0.8747], ["O", 0.3627, 0.706, 0.5937], ["La", 0.501, 0.2396, 0.7491], ["Sr", 0.7638, 0.712, 0.6139], ["O", 0.1157, 0.3049, 0.8995], ["O", 0.7062, 0.4131, 0.7745], ["O", 0.3588, 0.27, 0.7806], ["O", 0.1797, 0.3504, 0.5945], ["O", 0.3169, 0.1666, 0.5956], ["La", 0.7615, 0.6398, 0.8055], ["O", 0.7665, 0.2925, 0.9091], ["O", 0.4841, 0.6835, 0.9078], ["O", 0.6695, 0.8417, 0.5929], ["O", 0.6681, 0.7741, 0.6564], ["Sr", 0.2646, 0.54, 0.8815], ["O", 0.4953, 0.1933, 0.8467], ["O", 0.8141, 0.6642, 0.9666], ["O", 0.4233, 0.6803, 0.7173], ["La", 0.3399, 0.9075, 0.6968], ["Sr", 0.4801, 0.3512, 0.6256], ["La", 0.2298, 0.3761, 0.7659], ["O", 0.8315, 0.1737, 0.9657], ["La", 0.5343, 0.1896, 0.9342], ["O", 0.3402, 0.6579, 0.9659], ["Sr", 0.9712, 0.6582, 0.6631], ["La", 0.4876, 0.5587, 0.9444], ["O", 0.102, 0.6967, 0.7054], ["Sr", 0.0333, 0.721, 0.8717], ["La", 0.8229, 0.0141, 0.8111]]}, "structure_after_r2scan": {"lattice_angstrom": [[9.228, 5.328, 0.0], [-9.228, 5.328, 0.0], [0.0, 0.0, 48.934]], "sites_fractional": [["Si", 0.001, 0.4979, 0.5615], ["Si", 0.1578, 0.8228, 0.5615], ["Si", 0.9918, 0.9899, 0.5599], ["Si", 0.1699, 0.3375, 0.5609], ["Si", 0.3385, 0.6738, 0.5607], ["Si", 0.3253, 0.1635, 0.562], ["Si", 0.5015, 0.5037, 0.5612], ["Si", 0.6667, 0.8394, 0.5596], ["Si", 0.4992, 0.0034, 0.5617], ["Si", 0.6607, 0.3332, 0.5608], ["Si", 0.8346, 0.6664, 0.5505], ["Si", 0.8374, 0.166, 0.5604], ["C", 0.166, 0.6635, 0.5477], ["C", 0.3283, 0.997, 0.5491], ["C", 0.1611, 0.1638, 0.5483], ["C", 0.3366, 0.5042, 0.5478], ["C", 0.5016, 0.8388, 0.5469], ["C", 0.4949, 0.3323, 0.5482], ["C", 0.6676, 0.6696, 0.547], ["C", 0.8327, 1.0, 0.5464], ["C", 0.668, 0.1691, 0.5485], ["C", 0.8322, 0.4974, 0.5475], ["C", 0.0009, 0.8319, 0.5453], ["C", 0.0013, 0.3339, 0.5475], ["Si", 0.1671, 0.6657, 0.5092], ["Si", 0.3325, 0.999, 0.5097], ["Si", 0.1654, 0.1663, 0.5094], ["Si", 0.3335, 0.5003, 0.5092], ["Si", 0.5002, 0.8351, 0.5088], ["Si", 0.4978, 0.3321, 0.5093], ["Si", 0.6659, 0.6673, 0.5077], ["Si", 0.8333, 0.0008, 0.5085], ["Si", 0.6664, 0.1665, 0.5094], ["Si", 0.8335, 0.4985, 0.5079], ["Si", 0.0014, 0.8342, 0.5072], ["Si", 0.0009, 0.3337, 0.5091], ["C", 0.1667, 0.5, 0.4958], ["C", 0.3333, 0.8333, 0.4958], ["C", 0.1667, 1.0, 0.4958], ["C", 0.3333, 0.3333, 0.4958], ["C", 0.5, 0.6667, 0.4958], ["C", 0.5, 0.1667, 0.4958], ["C", 0.6667, 0.5, 0.4958], ["C", 0.8333, 0.8333, 0.4958], ["C", 0.6667, 1.0, 0.4958], ["C", 0.8333, 0.3333, 0.4958], ["C", 0.0, 0.6667, 0.4958], ["C", 0.0, 0.1667, 0.4958], ["Si", 0.1667, 0.5, 0.4571], ["Si", 0.3333, 0.8333, 0.4571], ["Si", 0.1667, 1.0, 0.4571], ["Si", 0.3333, 0.3333, 0.4571], ["Si", 0.5, 0.6667, 0.4571], ["Si", 0.5, 0.1667, 0.4571], ["Si", 0.6667, 0.5, 0.4571], ["Si", 0.8333, 0.8333, 0.4571], ["Si", 0.6667, 1.0, 0.4571], ["Si", 0.8333, 0.3333, 0.4571], ["Si", 0.0, 0.6667, 0.4571], ["Si", 0.0, 0.1667, 0.4571], ["C", 0.1667, 0.6667, 0.4442], ["C", 0.3333, 0.0, 0.4442], ["C", 0.1667, 0.1667, 0.4442], ["C", 0.3333, 0.5, 0.4442], ["C", 0.5, 0.8333, 0.4442], ["C", 0.5, 0.3333, 0.4442], ["C", 0.6667, 0.6667, 0.4442], ["C", 0.8333, 0.0, 0.4442], ["C", 0.6667, 0.1667, 0.4442], ["C", 0.8333, 0.5, 0.4442], ["C", 0.0, 0.8333, 0.4442], ["C", 0.0, 0.3333, 0.4442], ["Si", 0.1667, 0.6667, 0.4057], ["Si", 0.3333, 0.0, 0.4057], ["Si", 0.1667, 0.1667, 0.4057], ["Si", 0.3333, 0.5, 0.4057], ["Si", 0.5, 0.8333, 0.4057], ["Si", 0.5, 0.3333, 0.4057], ["Si", 0.6667, 0.6667, 0.4057], ["Si", 0.8333, 0.0, 0.4057], ["Si", 0.6667, 0.1667, 0.4057], ["Si", 0.8333, 0.5, 0.4057], ["Si", 0.0, 0.8333, 0.4057], ["Si", 0.0, 0.3333, 0.4057], ["C", 1.0, 0.5, 0.3929], ["C", 0.1667, 0.8333, 0.3929], ["C", 0.0, 0.0, 0.3929], ["C", 0.1667, 0.3333, 0.3929], ["C", 0.3333, 0.6667, 0.3929], ["C", 0.3333, 0.1667, 0.3929], ["C", 0.5, 0.5, 0.3929], ["C", 0.6667, 0.8333, 0.3929], ["C", 0.5, 1.0, 0.3929], ["C", 0.6667, 0.3333, 0.3929], ["C", 0.8333, 0.6667, 0.3929], ["C", 0.8333, 0.1667, 0.3929], ["Si", 1.0, 0.5, 0.3542], ["Si", 0.1667, 0.8333, 0.3542], ["Si", 0.0, 0.0, 0.3542], ["Si", 0.1667, 0.3333, 0.3542], ["Si", 0.3333, 0.6667, 0.3542], ["Si", 0.3333, 0.1667, 0.3542], ["Si", 0.5, 0.5, 0.3542], ["Si", 0.6667, 0.8333, 0.3542], ["Si", 0.5, 1.0, 0.3542], ["Si", 0.6667, 0.3333, 0.3542], ["Si", 0.8333, 0.6667, 0.3542], ["Si", 0.8333, 0.1667, 0.3542], ["C", 0.1667, 0.6667, 0.3413], ["C", 0.3333, 0.0, 0.3413], ["C", 0.1667, 0.1667, 0.3413], ["C", 0.3333, 0.5, 0.3413], ["C", 0.5, 0.8333, 0.3413], ["C", 0.5, 0.3333, 0.3413], ["C", 0.6667, 0.6667, 0.3413], ["C", 0.8333, 0.0, 0.3413], ["C", 0.6667, 0.1667, 0.3413], ["C", 0.8333, 0.5, 0.3413], ["C", 0.0, 0.8333, 0.3413], ["C", 0.0, 0.3333, 0.3413], ["H", 0.1667, 0.6667, 0.3195], ["H", 0.3333, 0.0, 0.3195], ["H", 0.1667, 0.1667, 0.3195], ["H", 0.3333, 0.5, 0.3195], ["H", 0.5, 0.8333, 0.3195], ["H", 0.5, 0.3333, 0.3195], ["H", 0.6667, 0.6667, 0.3195], ["H", 0.8333, 0.0, 0.3195], ["H", 0.6667, 0.1667, 0.3195], ["H", 0.8333, 0.5, 0.3195], ["H", 0.0, 0.8333, 0.3195], ["H", 0.0, 0.3333, 0.3195], ["Si", 0.0028, 0.5028, 0.9997], ["Si", 0.1614, 0.8339, 0.9992], ["Si", 0.0004, 0.0039, 0.998], ["Si", 0.1723, 0.3315, 0.9985], ["Si", 0.3345, 0.6682, 0.999], ["Si", 0.3322, 0.1636, 0.9991], ["Si", 0.5013, 0.4977, 0.01], ["Si", 0.6632, 0.8258, 0.9995], ["Si", 0.4957, 0.9965, 0.9995], ["Si", 0.6704, 0.3343, 0.0], ["Si", 0.831, 0.6631, 0.9993], ["Si", 0.8286, 0.1624, 0.9987], ["C", 0.1686, 0.6686, 0.0123], ["C", 0.3308, 0.9982, 0.0126], ["C", 0.1681, 0.1666, 0.0124], ["C", 0.3336, 0.5, 0.0128], ["C", 0.5, 0.832, 0.0125], ["C", 0.5004, 0.33, 0.0132], ["C", 0.6677, 0.6649, 0.0143], ["C", 0.8305, 0.9968, 0.0117], ["C", 0.6644, 0.1648, 0.0124], ["C", 0.8352, 0.5, 0.013], ["C", 0.9958, 0.8336, 0.012], ["C", 0.002, 0.3317, 0.0109], ["Si", 0.1673, 0.6679, 0.0509], ["Si", 0.3321, 0.9992, 0.051], ["Si", 0.1661, 0.1658, 0.0509], ["Si", 0.3322, 0.5, 0.0523], ["Si", 0.4999, 0.8338, 0.051], ["Si", 0.5, 0.3315, 0.0524], ["Si", 0.6681, 0.6676, 0.0528], ["Si", 0.8326, 0.9995, 0.0506], ["Si", 0.6666, 0.1661, 0.051], ["Si", 0.8345, 0.5002, 0.0512], ["Si", 0.9994, 0.8335, 0.0507], ["Si", 0.0, 0.3322, 0.0504], ["C", 0.1667, 0.5, 0.0642], ["C", 0.3333, 0.8333, 0.0642], ["C", 0.1667, 1.0, 0.0642], ["C", 0.3333, 0.3333, 0.0642], ["C", 0.5, 0.6667, 0.0642], ["C", 0.5, 0.1667, 0.0642], ["C", 0.6667, 0.5, 0.0642], ["C", 0.8333, 0.8333, 0.0642], ["C", 0.6667, 1.0, 0.0642], ["C", 0.8333, 0.3333, 0.0642], ["C", 0.0, 0.6667, 0.0642], ["C", 0.0, 0.1667, 0.0642], ["Si", 0.1667, 0.5, 0.1029], ["Si", 0.3333, 0.8333, 0.1029], ["Si", 0.1667, 1.0, 0.1029], ["Si", 0.3333, 0.3333, 0.1029], ["Si", 0.5, 0.6667, 0.1029], ["Si", 0.5, 0.1667, 0.1029], ["Si", 0.6667, 0.5, 0.1029], ["Si", 0.8333, 0.8333, 0.1029], ["Si", 0.6667, 1.0, 0.1029], ["Si", 0.8333, 0.3333, 0.1029], ["Si", 0.0, 0.6667, 0.1029], ["Si", 0.0, 0.1667, 0.1029], ["C", 0.1667, 0.6667, 0.1158], ["C", 0.3333, 0.0, 0.1158], ["C", 0.1667, 0.1667, 0.1158], ["C", 0.3333, 0.5, 0.1158], ["C", 0.5, 0.8333, 0.1158], ["C", 0.5, 0.3333, 0.1158], ["C", 0.6667, 0.6667, 0.1158], ["C", 0.8333, 0.0, 0.1158], ["C", 0.6667, 0.1667, 0.1158], ["C", 0.8333, 0.5, 0.1158], ["C", 0.0, 0.8333, 0.1158], ["C", 0.0, 0.3333, 0.1158], ["Si", 0.1667, 0.6667, 0.1544], ["Si", 0.3333, 0.0, 0.1544], ["Si", 0.1667, 0.1667, 0.1544], ["Si", 0.3333, 0.5, 0.1544], ["Si", 0.5, 0.8333, 0.1544], ["Si", 0.5, 0.3333, 0.1544], ["Si", 0.6667, 0.6667, 0.1544], ["Si", 0.8333, 0.0, 0.1544], ["Si", 0.6667, 0.1667, 0.1544], ["Si", 0.8333, 0.5, 0.1544], ["Si", 0.0, 0.8333, 0.1544], ["Si", 0.0, 0.3333, 0.1544], ["C", 1.0, 0.5, 0.1671], ["C", 0.1667, 0.8333, 0.1671], ["C", 0.0, 0.0, 0.1671], ["C", 0.1667, 0.3333, 0.1671], ["C", 0.3333, 0.6667, 0.1671], ["C", 0.3333, 0.1667, 0.1671], ["C", 0.5, 0.5, 0.1671], ["C", 0.6667, 0.8333, 0.1671], ["C", 0.5, 1.0, 0.1671], ["C", 0.6667, 0.3333, 0.1671], ["C", 0.8333, 0.6667, 0.1671], ["C", 0.8333, 0.1667, 0.1671], ["Si", 1.0, 0.5, 0.2058], ["Si", 0.1667, 0.8333, 0.2058], ["Si", 0.0, 0.0, 0.2058], ["Si", 0.1667, 0.3333, 0.2058], ["Si", 0.3333, 0.6667, 0.2058], ["Si", 0.3333, 0.1667, 0.2058], ["Si", 0.5, 0.5, 0.2058], ["Si", 0.6667, 0.8333, 0.2058], ["Si", 0.5, 1.0, 0.2058], ["Si", 0.6667, 0.3333, 0.2058], ["Si", 0.8333, 0.6667, 0.2058], ["Si", 0.8333, 0.1667, 0.2058], ["C", 0.1667, 0.6667, 0.2187], ["C", 0.3333, 0.0, 0.2187], ["C", 0.1667, 0.1667, 0.2187], ["C", 0.3333, 0.5, 0.2187], ["C", 0.5, 0.8333, 0.2187], ["C", 0.5, 0.3333, 0.2187], ["C", 0.6667, 0.6667, 0.2187], ["C", 0.8333, 0.0, 0.2187], ["C", 0.6667, 0.1667, 0.2187], ["C", 0.8333, 0.5, 0.2187], ["C", 0.0, 0.8333, 0.2187], ["C", 0.0, 0.3333, 0.2187], ["H", 0.1667, 0.6667, 0.2406], ["H", 0.3333, 0.0, 0.2406], ["H", 0.1667, 0.1667, 0.2406], ["H", 0.3333, 0.5, 0.2406], ["H", 0.5, 0.8333, 0.2406], ["H", 0.5, 0.3333, 0.2406], ["H", 0.6667, 0.6667, 0.2406], ["H", 0.8333, 0.0, 0.2406], ["H", 0.6667, 0.1667, 0.2406], ["H", 0.8333, 0.5, 0.2406], ["H", 0.0, 0.8333, 0.2406], ["H", 0.0, 0.3333, 0.2406], ["O", 0.1558, 0.8943, 0.9035], ["La", 0.5385, 0.8683, 0.6266], ["O", 0.8329, 0.4886, 0.8342], ["O", 0.1474, 0.8352, 0.9661], ["O", 0.5293, 0.5296, 0.5939], ["O", 0.5948, 0.9009, 0.8471], ["La", 0.2535, 0.7751, 0.9335], ["La", 0.1173, 0.4605, 0.6966], ["O", 0.5019, 0.0126, 0.5953], ["O", 0.4662, 0.9581, 0.9071], ["O", 0.4891, 0.349, 0.7123], ["O", 0.8313, 0.8061, 0.8357], ["O", 0.3115, 0.4115, 0.6657], ["O", 0.4597, 0.3472, 0.9159], ["O", 0.6939, 0.0893, 0.653], ["Sr", 0.4321, 0.6618, 0.8216], ["O", 0.7932, 0.9325, 0.7288], ["Sr", 0.9256, 0.8388, 0.9334], ["O", 0.0848, 0.5651, 0.9084], ["La", 0.5227, 0.5634, 0.6864], ["O", 0.2011, 0.3474, 0.9648], ["La", 0.8478, 0.1848, 0.7457], ["O", 0.8105, 0.9408, 0.9024], ["O", 0.9676, 0.9477, 0.5921], ["O", 0.6688, 0.0474, 0.78], ["O", 0.2968, 0.7738, 0.6539], ["Sr", 0.6539, 0.9534, 0.9364], ["La", 0.0301, 0.4565, 0.8177], ["O", 0.8631, 0.3418, 0.7137], ["O", 0.7899, 0.6328, 0.8967], ["Sr", 0.8378, 0.5067, 0.9338], ["Sr", 0.665, 0.2265, 0.8124], ["La", 0.5646, 0.8363, 0.7474], ["O", 0.2308, 0.4215, 0.813], ["O", 0.9936, 0.1072, 0.7768], ["Sr", 0.913, 0.5401, 0.7454], ["O", 0.095, 0.2532, 0.7221], ["La", 0.2377, 0.1754, 0.6894], ["O", 0.4854, 0.9872, 0.9662], ["O", 0.0096, 0.5126, 0.9665], ["O", 0.0243, 0.4171, 0.7703], ["La", 0.4042, 0.9346, 0.8641], ["Sr", 0.8434, 0.1551, 0.8791], ["O", 0.2348, 0.0227, 0.7262], ["Sr", 0.3339, 0.2725, 0.8292], ["La", 0.8018, 0.2988, 0.6226], ["O", 0.8784, 0.2183, 0.8311], ["La", 0.0098, 0.9419, 0.7485], ["O", 0.2231, 0.6774, 0.8462], ["O", 0.7077, 0.4738, 0.6547], ["O", 0.6134, 0.7423, 0.7871], ["O", 0.0391, 0.0212, 0.6634], ["Sr", 0.1977, 0.1542, 0.9275], ["O", 0.8498, 0.1613, 0.5938], ["La", 0.0077, 0.3355, 0.939], ["O", 0.5432, 0.0314, 0.7239], ["Sr", 0.2003, 0.5336, 0.6238], ["O", 0.9872, 0.4841, 0.5948], ["Sr", 0.2829, 0.9638, 0.623], ["Sr", 0.0474, 0.1403, 0.6194], ["O", 0.0092, 0.0255, 0.9651], ["O", 0.9217, 0.7369, 0.7718], ["O", 0.5313, 0.5173, 0.8423], ["Sr", 0.8109, 0.9836, 0.6793], ["O", 0.3789, 0.0914, 0.6688], ["Sr", 0.6417, 0.2489, 0.6845], ["O", 0.6678, 0.3396, 0.967], ["La", 0.6768, 0.7471, 0.8755], ["O", 0.9975, 0.432, 0.6565], ["O", 0.6606, 0.3464, 0.5941], ["O", 0.3479, 0.1759, 0.9663], ["O", 0.6488, 0.7879, 0.9669], ["O", 0.1211, 0.7966, 0.5936], ["Sr", 0.6298, 0.3912, 0.8745], ["O", 0.3569, 0.6986, 0.5934], ["La", 0.4818, 0.2093, 0.7486], ["Sr", 0.7661, 0.7116, 0.6137], ["O", 0.0912, 0.2773, 0.9001], ["O", 0.6889, 0.3799, 0.7734], ["O", 0.3393, 0.2349, 0.7814], ["O", 0.1811, 0.3488, 0.594], ["O", 0.3128, 0.1619, 0.5955], ["La", 0.7389, 0.6072, 0.8051], ["O", 0.7461, 0.2745, 0.9084], ["O", 0.4613, 0.6514, 0.9086], ["O", 0.6688, 0.8391, 0.5927], ["O", 0.6532, 0.7571, 0.6556], ["Sr", 0.2419, 0.5119, 0.8818], ["O", 0.4752, 0.162, 0.8466], ["O", 0.807, 0.6517, 0.9666], ["O", 0.4061, 0.6578, 0.7151], ["La", 0.3238, 0.8796, 0.6964], ["Sr", 0.4765, 0.3504, 0.6244], ["La", 0.2032, 0.3352, 0.7672], ["O", 0.8196, 0.1592, 0.9654], ["La", 0.5221, 0.1767, 0.9348], ["O", 0.3391, 0.6565, 0.9658], ["Sr", 0.9678, 0.6371, 0.662], ["La", 0.4738, 0.5419, 0.9452], ["O", 0.0866, 0.6664, 0.7054], ["Sr", 0.0098, 0.6994, 0.8708], ["La", 0.7976, 0.9804, 0.8113]]}, "definitions": "The barrier for holes is the channel's valence edge less the insulator's, and that for electrons is the insulator's conduction edge less the channel's. By our own rule, the glass's valence edge passes over one filled level for every 20 anions, which in oxides usually puts it 0.2 to 0.7 eV under the highest, and with nitrogen can put it further. Its conduction edge passes over up to as many empty levels that are spread over fewer than ten atoms.", "run_times": ["r²SCAN and HSE06 on the channel's crystal (8 atoms): 8 s on 16 vCPUs (Intel Xeon).", "melt, quench and vibrations of the glass with PET-MAD, 6 runs (99 atoms): 923 to 1,396 s each on 4 vCPUs (AMD EPYC, Intel Xeon).", "r²SCAN relaxation of the glass in the DFT code, 6 runs (99 atoms): 155 to 805 s each on 16 vCPUs (AMD EPYC, Intel Xeon).", "levels of the glass in the DFT code, once with HSE06 and twice with dielectric-dependent PBE0, 6 runs (99 atoms): 366 to 593 s each on 16 vCPUs (AMD EPYC).", "melt and quench of the insulator on the channel with PET-MAD, 10 runs (270 atoms): 919 to 2,736 s each on 16 vCPUs (AMD EPYC, Intel Xeon).", "r²SCAN relaxation of the stack in the DFT code, 10 runs (366 atoms): 304 to 736 s each on 16 vCPUs (AMD EPYC, Intel Xeon)."]}